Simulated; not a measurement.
{"formula": "GaAlAs2", "space_group": "P-4m2", "property": "quasiparticle band gap", "method": {"name": "G₀W₀ from r²SCAN, without phonons or spin–orbit coupling, but for the values that name the coupling", "program": "dft", "known_error": "In our tests on 44 semiconductors without heavy atoms, none an oxide, G₀W₀ from r²SCAN missed the measured band gap by 0.15 eV on average, and was more often too wide."}, "notes": ["For the gap with spin–orbit coupling, each band edge is moved as the coupling moves it in r²SCAN.", "The DFT code gives the quasiparticle levels, and our own scripts extrapolate them in plane waves and k-points and interpolate them onto a denser mesh of k-points."], "structure": {"cell": {"a": 4.013, "c": 5.668}, "sites": [["Ga", "1a", 0, 0, 0], ["Al", "1c", 0.5, 0.5, 0.5], ["As", "2g", 0, 0.5, 0.2507]], "relaxed_in": "r²SCAN", "starting_structure": "an ordered model of a disordered alloy, made by putting other elements into a structure from the Materials Project or the Crystallography Open Database and relaxing it with the learned potential PET-OMat"}, "values": {"band_gap_eV": 2.09, "gap_type": "indirect, but nearly direct", "valence_top_at": "Γ", "conduction_bottom_at": "R", "least_direct_gap_eV": 2.14, "least_direct_gap_at": "Γ", "numerical_error_eV": 0.06, "quasiparticle_weight_at_valence_top": 0.78, "quasiparticle_weight_at_conduction_bottom": 0.79, "gap_between_the_same_states_in_r²SCAN_eV": 1.46, "gap_between_the_same_states_with_bare_exchange_eV": 6.7, "band_gap_with_spin_orbit_eV": 1.99, "least_direct_gap_with_spin_orbit_eV": 2.04}, "ground_state": {"method": "r²SCAN", "program": "dft", "energy_above_hull_meV_per_atom": 4, "band_gap_eV": 1.47, "magnetic_order": "none"}, "notes_on_the_results": {"notes": ["On 108 k-points, with the screening and the empty bands cut off at 100 eV, G₀W₀'s gap is an unconverged 2.02 eV. Extrapolating the mesh, from 64 and 108 points, changes that by +0.03 eV. Extrapolating the basis, by runs with harder PAW files and cutoffs of up to 400 eV on a coarser mesh, and by a remainder that is fitted to higher cutoffs in small cells, changes it by +0.05 eV. The numerical error is about ±0.06 eV, mostly from the basis."]}, "run_times": {"this_property": ["G₀W₀@r²SCAN quasiparticle energies with their ground state, 6 runs (4 atoms): from 6 s (4 k-points, 230 bands, 100 eV screening cutoff) to 53 s (4 k-points, 1,689 bands, 400 eV screening cutoff) on 4 vCPUs (AMD EPYC), summing to 2.1 min.", "r²SCAN single point with band energies (4 atoms, 96 k-points, bands at 26 k-points): 5 s on 4 vCPUs (AMD EPYC).", "r²SCAN+SOC single point with band energies (4 atoms, 96 k-points, with a search for the band edges over many further k-points): 6 s on 16 vCPUs (AMD EPYC).", "Together these used 10 vCPU-minutes."]}}